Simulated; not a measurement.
{"series": "P on W's site in different crystals", "what_changes": "the host, in order of its band gap", "about": "These values are gathered from the members' own records, and the series may have further members that aren't given here. A pair of members is compared in the methods that have both. The methods disagree on it if two put it in opposite orders, each by more than any stated margin, and it's otherwise too close to tell if one is within that margin. Signs are counted likewise. A percentage is null where the mean size is within the margin. Agreement between methods doesn't show that they're right.", "quantities": [{"quantity": "the donor level, at which it stops being positive, in eV below the conduction-band bottom", "methods_and_checks": ["Each member is one guest atom in a supercell at one k-point, corrected for the cell's size, and usually by a larger cell in r²SCAN, which in narrow gaps has four. With VASP its structures were searched for in PBEsol and relaxed in r²SCAN, with rVV10 where that is named. The hybrids HSE06 and DD-RSH-CAM, in our DFT code, start mainly from those and from each other's, and r²SCAN's levels are set against HSE06's band edges, so the three aren't independent. Spin–orbit coupling is left out. Where an element has several sites, members may be on different ones. A value that isn't settled is left out, and the members' own records have further doubts. On 104 measured levels r²SCAN was 14% of the gap off on average, which passed our mark. It missed on 3d metals on a site and in Ge. On 105 measured levels HSE06 was 13% of the gap off on average, which passed our mark. It missed on 3d metals on a site, on interstitials and in Ge. On 98 measured levels DD-RSH-CAM was 16% of the gap off on average, which passed our mark. It missed on 3d metals on a site, on interstitials, in Ge, on single acceptors, on interstitial hydrogen and on 3d metals. The tests of the method as it's run here weren't blind: the calculation, and our rules for which values count, were refined after results on those cases had been seen, though nothing was fitted to them. In earlier blind tests against measurement, all three passed our mark on hydrogen and missed it on single donors, and r²SCAN passed it on 3d metals and missed it on single acceptors. A level in the gap is never negative, so the tally of signs says nothing here."], "members": [{"member": "WSe2 (P6_3/mmc)", "note": "None is counted, though there may be one, in r²SCAN+rVV10.", "HSE06": 1.47, "DD-RSH-CAM": 1.43}, {"member": "WS2 (P6_3/mmc)", "note": "None is counted, though there may be one, in each method."}, {"member": "WO3 (P2_1/c)", "note": "It is (+2/−1) in r²SCAN and DD-RSH-CAM. It is (+1/−1) in HSE06.", "r²SCAN": 1.45, "HSE06": 1.4, "DD-RSH-CAM": 1.43}], "agreement": {"margin": 0.05, "all methods": {"on_each_member's_sign": {"agree": 2, "disagree": 0}, "on_each_pair's_order": {"agree": 0, "disagree": 0, "too_close_to_tell": 1}}, "DD-RSH-CAM against HSE06": {"on_each_member's_sign": {"agree": 2, "disagree": 0}, "on_each_pair's_order": {"agree": 0, "disagree": 0, "too_close_to_tell": 1}, "mean_difference": -0.005, "mean_absolute_difference_as_percent_of_the_mean_size": 2.4, "mean_absolute_difference_in_changes_between_members_as_percent_of_their_mean_size": 100.0}}}, {"quantity": "the acceptor level, at which it turns negative, in eV above the valence-band top", "methods_and_checks": ["Each member is one guest atom in a supercell at one k-point, corrected for the cell's size, and usually by a larger cell in r²SCAN, which in narrow gaps has four. With VASP its structures were searched for in PBEsol and relaxed in r²SCAN, with rVV10 where that is named. The hybrids HSE06 and DD-RSH-CAM, in our DFT code, start mainly from those and from each other's, and r²SCAN's levels are set against HSE06's band edges, so the three aren't independent. Spin–orbit coupling is left out. Where an element has several sites, members may be on different ones. A value that isn't settled is left out, and the members' own records have further doubts. On 104 measured levels r²SCAN was 14% of the gap off on average, which passed our mark. It missed on 3d metals on a site and in Ge. On 105 measured levels HSE06 was 13% of the gap off on average, which passed our mark. It missed on 3d metals on a site, on interstitials and in Ge. On 98 measured levels DD-RSH-CAM was 16% of the gap off on average, which passed our mark. It missed on 3d metals on a site, on interstitials, in Ge, on single acceptors, on interstitial hydrogen and on 3d metals. The tests of the method as it's run here weren't blind: the calculation, and our rules for which values count, were refined after results on those cases had been seen, though nothing was fitted to them. In earlier blind tests against measurement, all three passed our mark on hydrogen and missed it on single donors, and r²SCAN passed it on 3d metals and missed it on single acceptors. A level in the gap is never negative, so the tally of signs says nothing here."], "members": [{"member": "WSe2 (P6_3/mmc)", "r²SCAN+rVV10": 0.5, "HSE06": 0.44, "DD-RSH-CAM": 0.47}, {"member": "WS2 (P6_3/mmc)", "r²SCAN+rVV10": 0.34, "HSE06": 0.21, "DD-RSH-CAM": 0.27}, {"member": "WO3 (P2_1/c)", "note": "It is (+2/−1) in r²SCAN and DD-RSH-CAM. It is (+1/−1) in HSE06.", "r²SCAN": 1.66, "HSE06": 1.77, "DD-RSH-CAM": 2.43}], "agreement": {"margin": 0.05, "all methods": {"on_each_member's_sign": {"agree": 3, "disagree": 0}, "on_each_pair's_order": {"agree": 3, "disagree": 0}}, "DD-RSH-CAM against HSE06": {"on_each_member's_sign": {"agree": 3, "disagree": 0}, "on_each_pair's_order": {"agree": 3, "disagree": 0}, "mean_difference": 0.25, "mean_absolute_difference_as_percent_of_the_mean_size": 31.0, "mean_absolute_difference_in_changes_between_members_as_percent_of_their_mean_size": 40.4}, "r²SCAN+rVV10 against HSE06": {"on_each_member's_sign": {"agree": 2, "disagree": 0}, "on_each_pair's_order": {"agree": 1, "disagree": 0}, "mean_difference": 0.095, "mean_absolute_difference_as_percent_of_the_mean_size": 29.2, "mean_absolute_difference_in_changes_between_members_as_percent_of_their_mean_size": 30.4}}}, {"quantity": "formation energy from the elements at 0 K, with the Fermi level in mid-gap, in eV", "methods_and_checks": ["The guest comes from its element at 0 K, and any atom that it replaces returns to its own, so no compound limits their chemical potentials. The Fermi level is in the middle of HSE06's gap, and each method has its own lowest charge there. The elements have r²SCAN's structures and magnetic orders in each method, but for weak moments and moves worth under 0.05 eV, and any change that r²SCAN found in a larger supercell is added in each. Unless it's noted otherwise, the r²SCAN and rev-vdW-DF2 values are VASP's, shifted by our DFT code's difference from it on single points in r²SCAN. The HSE06 value comes from the same code and supercells as its levels, with no dispersion forces. The rev-vdW-DF2 value comes from single points in VASP on r²SCAN's structures and spins, at each charge within 0.5 eV of the lowest in r²SCAN. HSE06's and rev-vdW-DF2's formation energies haven't been checked against measurements."], "members": [{"member": "WSe2 (P6_3/mmc)", "note": "HSE06's value rests on elemental W, and a hybrid is poorly suited to a metal with partly filled d bands.", "r²SCAN+rVV10": 4.04, "HSE06": 4.2, "rev-vdW-DF2": 3.75}, {"member": "WS2 (P6_3/mmc)", "note": "HSE06's value rests on elemental W, and a hybrid is poorly suited to a metal with partly filled d bands.", "r²SCAN+rVV10": 4.88, "HSE06": 5.0, "rev-vdW-DF2": 4.57}, {"member": "WO3 (P2_1/c)", "note": "HSE06's value rests on elemental W, and a hybrid is poorly suited to a metal with partly filled d bands. The shift of VASP's values is 0.32 eV upwards.", "r²SCAN": 3.78, "HSE06": 3.23, "rev-vdW-DF2": 3.82}], "agreement": {"margin": 0.1, "all methods": {"on_each_member's_sign": {"agree": 3, "disagree": 0}, "on_each_pair's_order": {"agree": 2, "disagree": 0, "too_close_to_tell": 1}}, "rev-vdW-DF2 against HSE06": {"on_each_member's_sign": {"agree": 3, "disagree": 0}, "on_each_pair's_order": {"agree": 2, "disagree": 0, "too_close_to_tell": 1}, "mean_difference": -0.0967, "mean_absolute_difference_as_percent_of_the_mean_size": 11.8, "mean_absolute_difference_in_changes_between_members_as_percent_of_their_mean_size": 58.8}, "r²SCAN+rVV10 against HSE06": {"on_each_member's_sign": {"agree": 2, "disagree": 0}, "on_each_pair's_order": {"agree": 1, "disagree": 0}, "mean_difference": -0.14, "mean_absolute_difference_as_percent_of_the_mean_size": 3.0, "mean_absolute_difference_in_changes_between_members_as_percent_of_their_mean_size": 5.0}}}]}